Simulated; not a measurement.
{"formula": "Sr3SbAs", "space_group": "Pmmn", "property": "large polarons", "method": {"name": "r²SCAN+rVV10, by Fröhlich's model and Feynman's solution of it, from the band masses, the Born charges and the vibrations at Γ, with the response to a field in r²SCAN", "program": "dft", "known_error": "In our tests on six simple semiconductors and halides, the electrons' coupling lay within 20% of the value that follows from measurements in five (listed by Devreese, arXiv:cond-mat/0004497) and was half of it in CuCl (whose measured phonon we took from memory), and holes, edges of d or f bands and compounds of Pb, Bi or Po weren't tested."}, "notes": ["The values leave out spin–orbit coupling.", "The remaining notes are on the crystal's structure and ground state.", "Without spin–orbit coupling, a narrow gap in r²SCAN+rVV10 of a compound of Sb, Te, Hg or Tl can be too wide as well as too narrow."], "caution": "Some of these results are doubtful; see the notes after them.", "values": {"electron_frohlich_coupling": null, "electron_polaron_binding_meV": null, "electron_polaron_mass_m_e": null, "hole_frohlich_coupling": null, "hole_polaron_binding_meV": null, "hole_polaron_mass_m_e": null, "mean_longitudinal_polar_phonon_meV": null}, "structure": {"origin_choice": 2, "cell": {"a": 4.754, "b": 7.61, "c": 9.713}, "sites": [["Sr", "2a", 0.25, 0.25, 0.0696], ["Sr", "4e", 0.25, 0.0146, 0.6615], ["Sb", "2b", 0.25, 0.75, 0.1514], ["As", "2a", 0.25, 0.25, 0.393]], "relaxed_in": "r²SCAN+rVV10", "starting_structure": "a guess, made by putting other elements into another crystal's structure, and relaxing or resizing it with learned potentials"}, "ground_state": {"method": "r²SCAN+rVV10", "program": "dft", "energy_above_hull_meV_per_atom": 6, "magnetic_order": "none"}, "notes_on_the_results": {"notes": ["A vibration at Γ is imaginary, at 21i cm⁻¹, so the crystal would distort. That vibration's kinetic energy is 78% Sr and 21% Sb. The model can't be solved with that vibration. ε∞, which doesn't depend on the vibrations, is 7.79.", "The remaining notes are on the crystal's structure and ground state.", "Only estimates put some other structures of this formula higher, so one may still be lower. They rest partly on a stored DFT result in the DFT code's r²SCAN, shifted by a fit to the scale of the DFT code's r²SCAN+rVV10, and partly on a structure that a learned potential relaxed, and DFT didn't."]}, "run_times": {"this_property": ["r²SCAN+rVV10 finite-difference Γ-point phonons with their ground state, 2 runs (10 atoms): 2.1 min (72 k-points) and 2.5 min (280 k-points) on 16 vCPUs (Intel Xeon).", "r²SCAN DFPT permittivity and Born charges with their ground state (10 atoms, 72 k-points, 324-point k-mesh for the density and further k-points of its own for the field's response): 2.3 min on 16 vCPUs (Intel Xeon).", "r²SCAN+rVV10 single point with band energies, 2 runs (10 atoms, 45 k-points, bands at 56 k-points): 12 to 13 s each on 16 vCPUs (Intel Xeon).", "Together these used 2.0 vCPU-hours."]}}